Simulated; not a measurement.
{"formula": "Ir(SH)Se", "space_group": "P3m1", "property": "effective masses", "method": {"name": "r²SCAN+rVV10 without spin–orbit coupling or phonons, as the bare bands' conductivity masses, averaged over each edge's carriers at 300 K", "program": "The DFT code and BoltzTraP2 26.3.1", "known_error": "In our tests against HSE06 with spin–orbit coupling, r²SCAN's mean masses were 8% off for the electrons of 12 semiconductors and 13% off for the holes of nine, which were mostly too light."}, "notes": ["A carrier's mass is the harmonic mean over directions.", "The distance to the next band is the least at one k-point, among the states within 0.1 eV of the edge.", "Spin–orbit coupling on its heavy atoms can change the masses markedly.", "Coordinates of k are in the reciprocal axes of the conventional cell.", "The remaining notes are on the crystal's structure and ground state.", "The gap in r²SCAN+rVV10 is typically 20 to 30% too narrow, by our tests.", "With spin–orbit coupling a gap in r²SCAN+rVV10 is usually too narrow, so it needn't be nearer the real one than the gap without."], "caution": "The crystal's structure or ground state is in some doubt; see the notes after the results.", "structure": {"cell": {"a": 3.685, "c": 5.588}, "sites": [["Ir", "1a", 0, 0, 0], ["H", "1b", "1/3", "2/3", 0.4251], ["Se", "1c", "2/3", "1/3", 0.7626], ["S", "1b", "1/3", "2/3", 0.1815]], "relaxed_in": "r²SCAN+rVV10", "starting_structure": "a calculated one from the Alexandria database"}, "values": {"electron_mass_mₑ": 0.55, "electron_masses_by_direction_mₑ": {"in the ab plane": 0.49, "along c": 0.72}, "electron_density_of_states_mass_mₑ": 1.9, "effective_density_of_conduction_states_at_300_K_per_cm3": 6.4e+19, "conduction_bottom_at": "K", "distance_to_the_next_conduction_band_eV": 0.73, "hole_mass_mₑ": 0.92, "hole_masses_by_direction_mₑ": {"in the ab plane": 0.74, "along c": 1.8}, "hole_density_of_states_mass_mₑ": 4.0, "effective_density_of_valence_states_at_300_K_per_cm3": 2e+20, "valence_top_at": "near k = (0, 0.18, 0.38)", "distance_to_the_next_valence_band_eV": 0.28}, "ground_state": {"method": "r²SCAN+rVV10", "program": "dft", "energy_above_hull_meV_per_atom": 31, "magnetic_order": "none"}, "notes_on_the_results": {"notes": ["The valence band comes within 0.02 eV of its top at a point near k = (0, 0.17, 0.38) too.", "The remaining notes are on the crystal's structure and ground state.", "The crystal's relaxation moved far from the starting structure.", "The crystal's relaxation began in space group Cm with 4 atoms in the primitive cell, and ended within 0.03 Å of the higher symmetry of space group P3m1."]}, "run_times": {"this_property": ["r²SCAN+rVV10 single point with band energies, 6 runs (4 atoms, 128 k-points): from 6 s (bands at 1 k-point) to 19 s (bands at 320 k-points) on 4 vCPUs (Intel Xeon), summing to 81 s.", "BoltzTraP2, band interpolation and Boltzmann transport (4 atoms, 3 bands, 749 irreducible k-points): 15 s on 4 vCPUs (Intel Xeon).", "Together these used 6.4 vCPU-minutes."]}}